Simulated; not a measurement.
{"title": "Selective deposition: binding and first reactions of Si₃H₈ [trisilane] on Si(100)-(2×1), with one Cl on each dimer atom", "notation": "A star marks what is bound to the surface. SiH₃ is silyl.", "series": [{"series": "Selective deposition: Si₃H₈ [trisilane] on each surface", "what_changes": "the surface"}, {"series": "Selective deposition: each precursor on Si(100)-(2×1), with one Cl on each dimer atom", "what_changes": "the precursor"}], "method": {"slab": "The slab was cut from the bulk crystal, with 7 atomic layers and an H-capped back. The lowest 2 layers and their H are held. For this record DFT relaxed all but the 32 held atoms of the slab's 80 (Si₅₆H₁₆Cl₈), in a periodic cell of 10.87 by 10.87 Å at 90° (1.18 nm²) that is 32.5 Å high.", "dft": "Plane-wave PAW DFT, with a cutoff of 510 eV (around which the plane waves fade out), a 2×2 mesh of k-points shifted from Γ by 0.5 and 0.5 of a step, Gaussian smearing of 0.01 eV and a dipole correction. Each gas is one molecule in a box, at the same cutoff. Structures were converged on r²SCAN+rVV10's own forces, to 0.03 eV/Å unless a doubt says otherwise, by our optimiser, in which a learned potential only chooses the next point. Each energy is then a single point with a search for lower electronic states, magnetic ones included. The values in HSE06-D3(BJ), optB88-vdW, rev-vdW-DF2 and ωB97M-V are such single points on r²SCAN+rVV10's structures, and not those methods' own minima or saddles.", "search_for_poses": "Poses of the whole molecule were proposed by the learned potential PET-MAD-S 1.6.0 and another learned potential, from 240 starts and by brief heating. DFT relaxed 6 of the lowest. The bound state is the lowest that stayed whole, of those and of the reactions' own starts, and a lower one may exist.", "search_for_reactions": "The sorts of reaction were chosen by rule, from the molecule's groups and the face's sites. Each was searched with the potential PET-MAD (PET-MAD-S 1.6, learned from r²SCAN without spin), with D3(BJ) added, from many docked starts at a few sites of each kind and from the lowest poses, by climbing from half-made bonds and by driving them. A second search with a learned potential proposed further paths. DFT followed the likeliest paths of the likeliest sorts, going by their tops and by how firmly their products are held. A product is its own path's, and a lower one may lie at another site. A saddle has a negative curvature in DFT, and was followed down on both sides. No barrier was searched for between the gas, the bound state and a path's own start. A lower path, or another reaction altogether, may exist.", "warnings": "The optimiser's points go through the program's interface for dynamics, which can warn of a trajectory's energy whenever the search jumps to an unrelated structure. A real change of electronic state at a given structure shows against its single point, and is then listed as a doubt.", "states": "All of these are r²SCAN+rVV10's, unless a key names another method. An atom's number is its place in the cell, and a bonded neighbour is any atom within about 1.3 times the sum of the covalent radii, which at a saddle can be a mere contact. Energies count from the surface before the step, with any arriving gas far away. An imaginary wavenumber is from DFT's curvature along a direction that the optimiser's model gave, so its size is a lower limit. Bader's charges are left out where their basins were doubtful, and on a slab with covalent bonds between like atoms, where their signs can mislead. Löwdin's are on another scale, and are too positive by the electrons that their orbitals miss, as their mean shows. A slab's gap and edges are those of the whole thin slab at its k-points, surface states and underside included, so they aren't the material's own. Those points omit Γ, so they can overstate even the slab's gap, and serve only to compare states. Where a molecule has no bound empty level, its LUMO is a state of its box. The dipole is the whole cell's, and is positive where its positive end is on top. Lists of vibrations hold the other atoms still, and so can give a smaller imaginary one. Positions are those of the molecule and the atoms that hold it, with the vacuum along +z."}, "known_errors": ["This method's transition states missed our check against measurements: r²SCAN+rVV10 put 18 of 19, mostly of small molecules on silicon and metals, lower against the gas than experiments do, and was off by 0.38 eV on average (76% of their mean size, or 3.7 decades in a rate at 250 °C), and rev-vdW-DF2 by 0.30 eV (59%). A second check judged r²SCAN+rVV10's mean errors by pass marks that we fixed beforehand. Its measurements are mostly of small molecules, and its desorptions mostly of weakly bound ones, near 200 K. The 55 free-energy barriers to desorption from metals were 22% off, mostly too high, which passes, but is no better than guessing one value for all (rev-vdW-DF2 was 30% off, mostly too low, and misses). Without Au and Ag r²SCAN+rVV10's error is 32%, which would miss. The 31 on bare oxides and graphite were 18% off, which passes (rev-vdW-DF2 was 29% off, and misses). The 20 prefactors of desorption were 1.5 decades off, mostly too high, which only just passes, but is no better than guessing one value for all. The 16 free-energy barriers to a first reaction on metals were 26% off, mostly too low, which misses (rev-vdW-DF2 was 26% off, mostly too low, and misses). The 14 free-energy barriers to a layer's decomposition on metals were 51% off, mostly too high, which misses, and is no better than guessing one value for all (rev-vdW-DF2 was 50% off, and misses). The worst was four times too high, in a perfect layer that left its fragments no free site, and 3 more layers gave no value. The 10 chances that a precursor reacts at a collision were 4.2 decades off, too high in 8, which misses, and is no better than guessing one value for all (rev-vdW-DF2 was 4.0 decades off, too high in 8, and misses). About half of those references are our estimates from the dose that saturates a face, whereas the calculation is for its best site. The 12 chances that H₂ or CH₄ reacts at a collision with a metal were 1.6 decades off, too high in 12, which passes (rev-vdW-DF2 was 1.0 decades off, too high in 10, and passes). The 43 full layers' densities were 27% off, which misses. On metals the outcome was right for 42 of 43 molecules that react on heating, and 18 of 27 that leave whole, which misses. Another 5 of its slowest cases hadn't ended. No rate was checked for a precursor of Mo, Ru or Hf, on a native oxide, or for any precursor on a layer.", "In r²SCAN+rVV10, 39 bound states moved by 0.02 eV on average (1% of the binding), and by 0.2 eV at most. The tops of 34 fastest reactions moved by 0.11 eV (11% of the barrier): four were lower by 0.1 to 0.5 eV, and three were higher, the worst by 0.8 and 1.2 eV. Once a slower reaction's top fell by 0.5 eV, which made it the fastest. Both searches share their potentials and their rules for sites, so they can miss the same path.", "Outside the rates, energies are electronic ones, extrapolated to no smearing, with no zero-point, thermal or entropy terms and no spin–orbit coupling. They hold for this slab and coverage, and the slab's size wasn't varied for this case.", "The face is one ideal slab, without steps, defects or impurities other than any that its description names, and it carries one such molecule in each cell.", "These are calculated steps on ideal slabs, and no forecast of whether or where a film grows, even where the methods agree. A rule that we built on such steps called 22 of 50 published cases of selective deposition rightly (44%), where always saying “no selectivity” gets 25."], "binding": {"value": {"quantity": "adsorption energy, which is negative where it binds. With its sign turned it's the barrier to desorption, if none lies in the way of adsorption", "eV": {"r²SCAN+rVV10": -0.31, "HSE06-D3(BJ)": -0.41, "optB88-vdW": -0.46, "rev-vdW-DF2": -0.32, "ωB97M-V": -0.37}, "agreement": "The slab's 5 methods with dispersion agree on the sign, and span 0.15 eV, or 48% of r²SCAN+rVV10's value."}, "relaxed_poses_above_the_lowest_in_r²SCAN+rVV10_eV": "0.00 (it reacted), 0.18, 0.18, 0.18, 0.19, 0.21. These are the relaxations' own energies, before any search for a lower magnetic state.", "held_by": "no bond or hydrogen bond, going by distances", "shortest_distances_Å": {"its Si to the face's Cl": 3.75}, "states": {"the surface alone": {"bonded_neighbours_Å": {"Cl73": "Si49 2.06", "Cl76": "Si52 2.06"}, "loewdin_charges_e": {"Cl73": -0.2, "Cl76": -0.2, "mean of all atoms": 0.04}, "gap_eV": {"r²SCAN+rVV10": 1.5, "HSE06-D3(BJ)": 1.95}, "band_edges_from_the_vacuum_eV": {"r²SCAN+rVV10": {"highest_filled": -6.22, "lowest_empty": -4.71}, "HSE06-D3(BJ)": {"highest_filled": -6.55, "lowest_empty": -4.6}}, "dipole_e_Å": -0.66}, "the free molecule": {"bonded_neighbours_Å": {"Si81": "H82 1.49, H83 1.49, Si84 2.34, Si88 2.34", "Si84": "H86 1.48, H87 1.48, H85 1.48, Si81 2.34"}, "loewdin_charges_e": {"Si81": 0.24, "Si84": 0.4, "mean of all atoms": 0.05}, "homo_lumo_gap_eV": {"r²SCAN+rVV10": 6.35, "HSE06-D3(BJ)": 6.89}}, "the bound molecule": {"bonded_neighbours_Å": {"Cl73": "Si49 2.06", "Cl76": "Si52 2.06", "Si81": "H82 1.49, H83 1.49, Si84 2.34, Si88 2.34", "Si84": "H86 1.48, H87 1.49, H85 1.49, Si81 2.34"}, "loewdin_charges_e": {"Cl73": -0.19, "Cl76": -0.19, "Si81": 0.22, "Si84": 0.39, "mean of all atoms": 0.04}, "gap_eV": {"r²SCAN+rVV10": 1.51, "HSE06-D3(BJ)": 1.95}, "dipole_e_Å": -0.7}}, "vibrations": {"method": "r²SCAN+rVV10, harmonic, with imaginary wavenumbers written as negative", "moving_atoms": "H8Si3", "zero_point_energy_less_the_reactants_eV": 0.02, "wavenumbers_per_cm": [2225, 2218, 2215, 2214, 2209, 2206, 2201, 2184, 947, 944, 941, 937, 922, 877, 861, 707, 702, 588, 559, 462, 430, 419, 382, 324, 130, 111, 93, 75, 62, 45, 25, 22, 8]}, "positions_Å": "Si49 3.23 4.93 14.94; Si52 4.94 3.22 14.92; Cl73 2.74 5.43 16.88; Cl76 5.48 2.69 16.84; Si81 3.40 2.75 19.96; H82 2.68 2.70 18.66; H83 2.38 2.66 21.04; Si84 4.55 4.77 20.18; H85 5.21 4.81 21.52; H86 5.60 4.91 19.14; H87 3.62 5.92 20.08; Si88 4.81 0.89 20.17; H89 4.10 -0.36 19.82; H90 5.28 0.79 21.58; H91 6.00 1.01 19.29"}, "reactions": [{"sort": "a swap of its H for the face's Cl", "equation": "Cl* + Si₃H₈ → H* + SiH(SiH₃)₂Cl", "reacting_bonds": {"where_the_path's_search_began": "in place of a Cl atom bonded to one Si", "bonds_to_form": ["Si81–Cl76", "H82–Si52"], "bonds_to_break": ["Cl76–Si52", "Si81–H82"]}, "outcome": "One saddle was found on the path.", "values": [{"quantity": "barrier, from the bound molecule to the highest saddle", "eV": {"r²SCAN+rVV10": 1.64, "HSE06-D3(BJ)": 1.6, "optB88-vdW": 1.57, "rev-vdW-DF2": 1.53, "ωB97M-V": 1.72}, "agreement": "The slab's 5 methods with dispersion span 0.19 eV, or 12% of r²SCAN+rVV10's value."}, {"quantity": "energy of the highest saddle, from the reactants apart", "eV": {"r²SCAN+rVV10": 1.33, "HSE06-D3(BJ)": 1.19, "optB88-vdW": 1.11, "rev-vdW-DF2": 1.21, "ωB97M-V": 1.35}, "agreement": "The slab's 5 methods with dispersion agree on the sign, and span 0.24 eV, or 18% of r²SCAN+rVV10's value."}, {"quantity": "reaction energy with all the products on the surface, from the reactants apart", "eV": {"r²SCAN+rVV10": -0.37, "HSE06-D3(BJ)": -0.48, "optB88-vdW": -0.52, "rev-vdW-DF2": -0.37, "ωB97M-V": -0.48}, "agreement": "The slab's 5 methods with dispersion agree on the sign, and span 0.15 eV, or 41% of r²SCAN+rVV10's value."}, {"quantity": "reaction energy with the by-product in the gas, from the reactants apart", "eV": {"r²SCAN+rVV10": 0.03, "HSE06-D3(BJ)": 0.06, "optB88-vdW": 0.05, "rev-vdW-DF2": 0.02, "ωB97M-V": 0.02}, "agreement": "The slab's 5 methods with dispersion agree on the sign, and span 0.04 eV."}, {"quantity": "desorption energy of the by-product, which includes the surface's relaxation afterwards, with no barrier searched for", "eV": {"r²SCAN+rVV10": 0.39, "HSE06-D3(BJ)": 0.54, "optB88-vdW": 0.56, "rev-vdW-DF2": 0.39, "ωB97M-V": 0.5}, "agreement": "The slab's 5 methods with dispersion agree on the sign, and span 0.17 eV, or 44% of r²SCAN+rVV10's value."}], "states": [{"state": "the path's start", "is": "a minimum", "energy_eV": -0.3, "lengths_Å": {"Si81–Cl76": 4.12, "H82–Si52": 4.25, "Cl76–Si52": 2.06, "Si81–H82": 1.49}, "bonded_neighbours_Å": {"Si52": "Cl76 2.06, Si44 2.35, Si43 2.35, Si49 2.42", "Cl76": "Si52 2.06", "Si81": "H82 1.49, H83 1.49, Si88 2.34, Si84 2.34", "H82": "Si81 1.49"}, "loewdin_charges_e": {"Si52": 0.37, "Cl76": -0.19, "Si81": 0.23, "H82": -0.06, "mean of all atoms": 0.04}, "gap_eV": {"r²SCAN+rVV10": 1.5, "HSE06-D3(BJ)": 1.95}, "dipole_e_Å": -0.7}, {"state": "the saddle", "is": "a saddle", "energy_eV": 1.33, "lengths_Å": {"Si81–Cl76": 2.56, "H82–Si52": 1.65, "Cl76–Si52": 2.38, "Si81–H82": 1.73}, "angles_deg": {"Si52–Cl76–Si81": 76, "H82–Si81–Cl76": 69, "Cl76–Si52–H82": 75, "Si81–H82–Si52": 129}, "imaginary_wavenumber_per_cm": 221, "bonded_neighbours_Å": {"Si52": "H82 1.65, Si43 2.35, Si44 2.38, Si49 2.45, Cl76 2.38", "Cl76": "Si52 2.38, Si81 2.56", "Si81": "H83 1.48, H82 1.73, Si84 2.35, Si88 2.35, Cl76 2.56", "H82": "Si52 1.65, Si81 1.73"}, "loewdin_charges_e": {"Si52": 0.33, "Cl76": -0.3, "Si81": 0.41, "H82": -0.11, "mean of all atoms": 0.04}, "gap_eV": {"r²SCAN+rVV10": 1.49, "HSE06-D3(BJ)": 1.94}, "dipole_e_Å": -0.38}, {"state": "the path's end", "is": "a minimum", "energy_eV": -0.37, "lengths_Å": {"Si81–Cl76": 2.08, "H82–Si52": 1.49, "Cl76–Si52": 4.44, "Si81–H82": 3.15}, "bonded_neighbours_Å": {"Si52": "H82 1.49, Si43 2.36, Si44 2.36, Si49 2.42", "Cl76": "Si81 2.08", "Si81": "H83 1.48, Cl76 2.08, Si84 2.34, Si88 2.34", "H82": "Si52 1.49"}, "loewdin_charges_e": {"Si52": 0.15, "Cl76": -0.26, "Si81": 0.46, "H82": -0.03, "mean of all atoms": 0.04}, "gap_eV": {"r²SCAN+rVV10": 1.52, "HSE06-D3(BJ)": 1.97}, "dipole_e_Å": -0.58}, {"state": "the surface after the step", "is": "a minimum", "lengths_Å": {"H82–Si52": 1.49}, "bonded_neighbours_Å": {"Si52": "H82 1.49, Si43 2.36, Si44 2.36, Si49 2.41", "H82": "Si52 1.49"}, "loewdin_charges_e": {"Si52": 0.16, "H82": -0.02, "mean of all atoms": 0.04}, "gap_eV": {"r²SCAN+rVV10": 1.53, "HSE06-D3(BJ)": 1.97}, "band_edges_from_the_vacuum_eV": {"r²SCAN+rVV10": {"highest_filled": -6.16, "lowest_empty": -4.63}, "HSE06-D3(BJ)": {"highest_filled": -6.49, "lowest_empty": -4.51}}, "dipole_e_Å": -0.61}, {"state": "the leaving gas", "is": "a molecule of Si₃H₇Cl", "lengths_Å": {"Si81–Cl76": 2.08}, "bonded_neighbours_Å": {"Cl76": "Si81 2.08", "Si81": "H83 1.49, Cl76 2.08, Si88 2.34, Si84 2.34"}, "loewdin_charges_e": {"Cl76": -0.26, "Si81": 0.48, "mean of all atoms": 0.05}, "homo_lumo_gap_eV": {"r²SCAN+rVV10": 5.41, "HSE06-D3(BJ)": 6.08}}], "vibrations_at_its_top": {"method": "r²SCAN+rVV10, harmonic, with imaginary wavenumbers written as negative", "moving_atoms": "H8ClSi4", "zero_point_energy_less_the_reactants_eV": 0.0, "wavenumbers_per_cm": [2277, 2239, 2224, 2220, 2212, 2190, 2183, 1419, 1183, 940, 935, 930, 925, 884, 849, 833, 683, 596, 549, 499, 468, 426, 393, 385, 355, 323, 281, 205, 186, 165, 132, 126, 119, 85, 67, 59, 49, 25, -217]}, "positions_Å": {"the saddle": "Si43 4.00 1.43 13.72; Si44 6.69 4.15 13.72; Si49 3.23 4.93 14.90; Si52 4.94 3.17 15.00; Cl76 6.65 1.95 16.10; Si81 5.37 3.06 18.02; H82 4.43 3.03 16.56; H83 5.60 4.51 17.83; Si84 7.08 2.16 19.36; H85 6.91 0.68 19.44; H86 8.43 2.50 18.87; H87 6.87 2.73 20.71; Si88 3.44 2.62 19.29; H89 2.15 2.86 18.62; H90 3.61 3.54 20.45; H91 3.52 1.22 19.79", "the surface after the step": "Si43 4.02 1.44 13.72; Si44 6.72 4.14 13.72; Si49 3.23 4.92 14.94; Si52 4.94 3.21 14.96; H82 5.30 2.85 16.36"}}, {"sort": "a swap of its SiH₃ for the face's Cl", "equation": "Cl* + Si₃H₈ → SiH₃* + SiH₂(SiH₃)Cl", "reacting_bonds": {"where_the_path's_search_began": "in place of a Cl atom bonded to one Si", "bonds_to_form": ["Si81–Cl80", "Si84–Si56"], "bonds_to_break": ["Cl80–Si56", "Si81–Si84"]}, "outcome": "Two saddles were found on the path.", "doubts": ["Some of these results are doubtful; see the notes after them."], "values": [{"quantity": "barrier, from the bound molecule to the highest saddle", "eV": {"HSE06-D3(BJ)": 1.55, "optB88-vdW": 1.6, "rev-vdW-DF2": 1.56, "ωB97M-V": 1.49}}, {"quantity": "energy of the highest saddle, from the reactants apart", "eV": {"HSE06-D3(BJ)": 1.14, "optB88-vdW": 1.13, "rev-vdW-DF2": 1.25, "ωB97M-V": 1.12}}, {"quantity": "reaction energy with all the products on the surface, from the reactants apart", "eV": {"r²SCAN+rVV10": -0.52, "HSE06-D3(BJ)": -0.66, "optB88-vdW": -0.67, "rev-vdW-DF2": -0.52, "ωB97M-V": -0.65}, "agreement": "The slab's 5 methods with dispersion agree on the sign, and span 0.15 eV, or 29% of r²SCAN+rVV10's value."}, {"quantity": "reaction energy with the by-product in the gas, from the reactants apart", "eV": {"r²SCAN+rVV10": -0.23, "HSE06-D3(BJ)": -0.29, "optB88-vdW": -0.25, "rev-vdW-DF2": -0.24, "ωB97M-V": -0.3}, "agreement": "The slab's 5 methods with dispersion agree on the sign, and span 0.07 eV, or 30% of r²SCAN+rVV10's value."}, {"quantity": "desorption energy of the by-product, which includes the surface's relaxation afterwards, with no barrier searched for", "eV": {"r²SCAN+rVV10": 0.29, "HSE06-D3(BJ)": 0.38, "optB88-vdW": 0.42, "rev-vdW-DF2": 0.29, "ωB97M-V": 0.35}, "agreement": "The slab's 5 methods with dispersion agree on the sign, and span 0.13 eV, or 45% of r²SCAN+rVV10's value."}], "notes": ["Where two minima follow each other on the path, the saddle between them wasn't located. They can differ in conformation or in bonding.", "In the potential, 1 of the 3 paths that were found reached the product with no saddle."], "states": [{"state": "saddle 2", "is": "a saddle", "lengths_Å": {"Si81–Cl80": 2.67, "Si84–Si56": 2.33, "Cl80–Si56": 3.24, "Si81–Si84": 2.77}, "angles_deg": {"Si56–Cl80–Si81": 97, "Si84–Si81–Cl80": 69, "Cl80–Si56–Si84": 65, "Si81–Si84–Si56": 122}, "imaginary_wavenumber_per_cm": 127, "bonded_neighbours_Å": {"Si56": "Si84 2.33, Si48 2.35, Si47 2.36, Si51 2.39", "Cl80": "Si81 2.67", "Si81": "H83 1.48, H82 1.50, H86 1.67, Si88 2.33, Si84 2.77, Cl80 2.67", "Si84": "H85 1.48, H87 1.48, H86 1.55, Si56 2.33, Si81 2.77"}, "loewdin_charges_e": {"Si56": 0.04, "Cl80": -0.51, "Si81": 0.56, "Si84": 0.55, "mean of all atoms": 0.04}, "gap_eV": {"r²SCAN+rVV10": 1.54, "HSE06-D3(BJ)": 1.98}, "dipole_e_Å": -0.29, "other_bonds_since_the_reactants": "Si81–H86 formed"}, {"state": "the path's end", "is": "a minimum", "energy_eV": -0.52, "lengths_Å": {"Si81–Cl80": 2.07, "Si84–Si56": 2.36, "Cl80–Si56": 5.72, "Si81–Si84": 5.05}, "bonded_neighbours_Å": {"Si56": "Si84 2.36, Si47 2.37, Si48 2.37, Si51 2.42", "Cl80": "Si81 2.07", "Si81": "H82 1.48, H83 1.48, Cl80 2.07, Si88 2.34", "Si84": "H86 1.48, H87 1.48, H85 1.48, Si56 2.36"}, "loewdin_charges_e": {"Si56": -0.01, "Cl80": -0.26, "Si81": 0.62, "Si84": 0.43, "mean of all atoms": 0.04}, "gap_eV": {"r²SCAN+rVV10": 1.53, "HSE06-D3(BJ)": 1.97}, "dipole_e_Å": -0.46}, {"state": "the surface after the step", "is": "a minimum", "lengths_Å": {"Si84–Si56": 2.35}, "bonded_neighbours_Å": {"Si56": "Si84 2.35, Si47 2.37, Si48 2.37, Si51 2.41", "Si84": "H86 1.48, H85 1.48, H87 1.48, Si56 2.35"}, "loewdin_charges_e": {"Si56": -0.01, "Si84": 0.43, "mean of all atoms": 0.04}, "gap_eV": {"r²SCAN+rVV10": 1.53, "HSE06-D3(BJ)": 1.97}, "band_edges_from_the_vacuum_eV": {"r²SCAN+rVV10": {"highest_filled": -6.04, "lowest_empty": -4.51}, "HSE06-D3(BJ)": {"highest_filled": -6.36, "lowest_empty": -4.39}}, "dipole_e_Å": -0.53}], "notes_on_the_results": {"doubts": ["Si81–Si84 parted between the path's start and intermediate 1, where no saddle was located, so the saddles given are those of other parts of the step.", "The path's start lies 1.60 eV above the reactants apart. No path up to it was converged, so a higher saddle may lie there.", "By intermediate 1, Cl75–Si84 and Si81–H86 formed, and Si84–H86 parted too. The energies include that.", "Another proposed path, which might be lower, came to nothing in DFT. The path has a hump, at which no saddle was found."]}}], "other_sorts_that_were_searched": [{"sort": "scission of its Si–H bond", "equation": "Si₃H₈ → SiH(SiH₃)₂* + H*", "outcome": "The potential ranked it behind those above, so DFT didn't follow it."}, {"sort": "scission of its Si–SiH₃ bond", "equation": "Si₃H₈ → SiH₂(SiH₃)* + SiH₃*", "outcome": "The potential ranked it behind those above, so DFT didn't follow it."}, {"sort": "a reaction in which the face's Si–Cl bond parts", "equation": "Si₃H₈ → Si₂H₅(Cl)* + SiH₃*, with what it took from the face in brackets", "outcome": "In DFT its product fell back, with no barrier."}], "rates": {"about": "Rates are by transition-state theory, from each named method's energies on r²SCAN+rVV10's structures, with a value for each temperature. The spread is the range of the methods' logarithms. rev-vdW-DF2 and optB88-vdW are close kin, so their agreement shows little. Gases are ideal, with their translation, rigid rotation, symmetry number and spin. Calculated vibrations are r²SCAN+rVV10's harmonic ones, of the whole molecule and of the surface's light atoms that it engages. A small imaginary one counts as real, and any under 50 cm⁻¹ is raised to that. Estimated vibrations come from a rule of ours, which turns a gas's rigid motions into soft vibrations and is fitted to calculated ones, so their prefactors are only typical ones. On 919 calculated states, most of them outside that fit, it misses the free energy's thermal part by 12% on average (about 13-fold in a rate at 280 °C), and by far more with bulky ligands, so it's shifted to match a like calculated state where there is one. Every site is taken to cover 0.2 nm², to match the calculated one, to ignore its neighbours and to trap each molecule that strikes it while it's empty. Desorption follows from that by detailed balance. “At once” marks a constant over kT/h, about 10¹³ s⁻¹, where this theory fails and no spread is given. A reaction's rate is how fast an unreacted site is converted for good, if that were its only reaction. A product can fall back until its by-product leaves, or until a further step uses it up, which is assumed to take a second. Only the time that a site spends unreacted is counted, so a rate can exceed that step's. The rate includes the wait for a molecule, so it can't exceed the collisions, and methods that all reach that limit may still differ on the barrier. Tunnelling, other conformers and a weakly bound molecule's free gliding are left out, so the spread isn't the whole error. These are single steps on an ideal face, and not rates of growth.", "celsius": [150, 250, 350, 450], "gas_pressure_Pa": 10, "log10_collisions_with_a_site_per_second": [4.4, 4.4, 4.3, 4.3], "the_whole_molecule": {"vibrations": "calculated", "entropy_of_adsorption_J_per_mol_K_at_250_C_and_1_bar": -151, "desorption": {"log10_rate_constant_per_second": {"r²SCAN+rVV10": ["at once", "at once", "at once", "at once"], "rev-vdW-DF2": ["at once", "at once", "at once", "at once"], "optB88-vdW": [11.9, 12.7, "at once", "at once"], "HSE06-D3(BJ)": [12.5, "at once", "at once", "at once"], "ωB97M-V": [12.9, "at once", "at once", "at once"]}}, "log10_share_of_sites_taken_if_it_did_not_react": {"r²SCAN+rVV10": [-9.3, -9.8, -10.1, -10.4], "rev-vdW-DF2": [-9.2, -9.7, -10.1, -10.3], "optB88-vdW": [-7.5, -8.3, -8.9, -9.3], "HSE06-D3(BJ)": [-8.1, -8.8, -9.3, -9.6], "ωB97M-V": [-8.5, -9.2, -9.6, -9.9], "spread": [1.8, 1.5, 1.2, 1.1]}}, "reactions": [{"equation": "Cl* + Si₃H₈ → H* + SiH(SiH₃)₂Cl", "vibrations": "calculated and estimated", "over_its_transition_state_from_the_bound_molecule": {"log10_prefactor_per_second_at_250_C": 11.3, "arrhenius_activation_energy_eV_at_250_C": {"r²SCAN+rVV10": 1.61, "rev-vdW-DF2": 1.5, "optB88-vdW": 1.54, "HSE06-D3(BJ)": 1.57, "ωB97M-V": 1.69}, "log10_rate_constant_per_second": {"r²SCAN+rVV10": [-7.9, -4.2, -1.7, 0.1], "rev-vdW-DF2": [-6.6, -3.2, -0.9, 0.8], "optB88-vdW": [-7.1, -3.6, -1.2, 0.5], "HSE06-D3(BJ)": [-7.4, -3.8, -1.4, 0.4], "ωB97M-V": [-8.9, -5.0, -2.4, -0.5], "spread": [2.3, 1.8, 1.5, 1.3]}}, "log10_reverse_rate_constant_per_second": {"r²SCAN+rVV10": [-7.0, -3.1, -0.5, 1.4], "rev-vdW-DF2": [-5.6, -2.1, 0.4, 2.2], "optB88-vdW": [-6.2, -2.5, 0.0, 1.8], "HSE06-D3(BJ)": [-6.6, -2.8, -0.2, 1.6], "ωB97M-V": [-8.5, -4.4, -1.6, 0.5], "spread": [2.3, 2.0, 1.7]}, "desorption_of_its_by_product": "at once", "log10_chance_that_a_colliding_molecule_reacts_before_it_leaves": {"r²SCAN+rVV10": [-21.6, -18.4, -16.2, -14.6], "rev-vdW-DF2": [-20.2, -17.3, -13.8], "optB88-vdW": [-19.0, -16.3, -14.4], "HSE06-D3(BJ)": [-19.9, -17.0, -15.0, -13.6], "ωB97M-V": [-21.8, -18.6, -16.3, -14.7]}, "log10_rate_per_site_per_second_if_it_were_the_only_reaction": {"r²SCAN+rVV10": [-17.2, -14.0, -11.9, -10.3], "rev-vdW-DF2": [-15.8, -12.9, -10.9, -9.5], "optB88-vdW": [-14.6, -11.9, -10.1, -8.8], "HSE06-D3(BJ)": [-15.5, -12.7, -10.7, -9.3], "ωB97M-V": [-17.4, -14.2, -12.0, -10.4], "spread": [2.8, 2.3, 1.9, 1.6]}}, {"equation": "Cl* + Si₃H₈ → SiH₃* + SiH₂(SiH₃)Cl", "vibrations": "calculated", "over_its_transition_state_from_the_bound_molecule": {"log10_prefactor_per_second_at_250_C": 10.3, "log10_rate_constant_per_second": {"rev-vdW-DF2": [-8.5, -4.9, -2.4, -0.7], "optB88-vdW": [-8.9, -5.2, -2.7, -0.9], "HSE06-D3(BJ)": [-8.3, -4.7, -2.3, -0.6], "ωB97M-V": [-7.6, -4.2, -1.9, -0.2]}}, "log10_rate_per_site_per_second_if_it_were_the_only_reaction": {"rev-vdW-DF2": [-17.7, -14.6, -12.5, -10.9], "optB88-vdW": [-16.3, -13.5, -11.6, -10.2], "HSE06-D3(BJ)": [-16.4, -13.6, -11.6, -10.2], "ωB97M-V": [-16.1, -13.4, -10.1]}}]}, "run_times": ["placing of the adsorbate's starts, by geometry alone: 4 s on 4 vCPUs (AMD EPYC).", "relaxations with a learned potential, and not DFT, 2 runs (91 atoms): 3 to 29 s each on one shared H100.", "anneals by molecular dynamics, and relaxations with a learned potential, and not DFT, 3 runs (80 to 91 atoms): 33 to 67 s each on one shared H100.", "search for poses with the learned potential PET-MAD-S 1.6.0 and D3 (91 atoms): 1,151 s on 16 vCPUs (AMD EPYC).", "r²SCAN+rVV10 relaxation, with the learned potential PET-MAD choosing the steps, 14 runs (80 to 91 atoms): 38 to 170 s each on 16 vCPUs (AMD EPYC, Intel Xeon).", "r²SCAN+rVV10 single point, with a search for lower electronic states, 23 runs (80 to 91 atoms): 54 to 317 s each on 16 vCPUs (AMD EPYC, Intel Xeon).", "r²SCAN+rVV10 relaxation of a molecule in the DFT code, with the learned potential PET-MAD choosing the steps, 3 runs (8 to 11 atoms): 29 to 67 s each on 8 vCPUs (AMD EPYC, Intel Xeon).", "r²SCAN+rVV10 single point of a molecule in the DFT code, with a search for lower electronic states, 3 runs (8 to 11 atoms): 36 to 79 s each on 8 vCPUs (AMD EPYC, Intel Xeon).", "search for the step's paths with the learned potential PET-MAD and D3(BJ), 4 runs (91 atoms): 1,345 to 3,515 s each on 16 vCPUs (AMD EPYC).", "first guesses at the step's saddles with the learned potential PET-MAD and D3(BJ), 4 runs (91 atoms): 166 to 425 s each on 16 vCPUs (AMD EPYC, Intel Xeon).", "searches for saddles and their ends with a learned potential, and not DFT, 12 runs (91 atoms): 9 to 594 s each on one shared H100.", "turning groups about their bonds, with no energies, 4 runs: 2 to 4 s each on 4 vCPUs (Intel Xeon).", "checks of the proposed structures with the learned potential PET-MAD and D3(BJ), 4 runs (91 atoms): 43 to 164 s each on 8 vCPUs (AMD EPYC).", "r²SCAN+rVV10 search for saddles and their ends in the DFT code, with the learned potential PET-MAD choosing the steps, 3 runs (91 atoms): 848 to 3,837 s each on 32 vCPUs (Intel Xeon).", "rev-vdW-DF2 single point of a molecule in the DFT code, with a search for lower electronic states, 3 runs (8 to 11 atoms): 36 to 49 s each on 8 vCPUs (Intel Xeon).", "optB88-vdW single point of a molecule in the DFT code, with a search for lower electronic states, 3 runs (8 to 11 atoms): 30 to 47 s each on 8 vCPUs (Intel Xeon).", "HSE06-D3(BJ) single point of a molecule in the DFT code, with a search for lower electronic states, 3 runs (8 to 11 atoms): 44 to 70 s each on 8 vCPUs (Intel Xeon).", "ωB97M-V single point of a molecule in the DFT code, with a search for lower electronic states, 3 runs (8 to 11 atoms): 229 to 401 s each on 8 vCPUs (Intel Xeon).", "rev-vdW-DF2 single point, with a search for lower electronic states, 2 runs (80 to 91 atoms): 68 to 165 s each on 16 vCPUs (AMD EPYC, Intel Xeon).", "optB88-vdW single point, with a search for lower electronic states, 2 runs (80 to 91 atoms): 48 to 109 s each on 16 vCPUs (AMD EPYC, Intel Xeon).", "HSE06-D3(BJ) single point, with a search for lower electronic states, 2 runs (80 to 91 atoms): 239 to 706 s each on 16 vCPUs (AMD EPYC, Intel Xeon).", "ωB97M-V single point, with a search for lower electronic states, 2 runs (80 to 91 atoms): 1,491 to 2,685 s each on 16 vCPUs (AMD EPYC, Intel Xeon).", "rev-vdW-DF2 single points on 5 structures in the DFT code, with a search for lower electronic states (91 atoms): 758 s on 16 vCPUs (Intel Xeon).", "optB88-vdW single points on 5 structures in the DFT code, with a search for lower electronic states (91 atoms): 548 s on 16 vCPUs (Intel Xeon).", "HSE06-D3(BJ) single points on 5 structures in the DFT code, with a search for lower electronic states (91 atoms): 5,599 s on 16 vCPUs (Intel Xeon).", "ωB97M-V single points on 5 structures in the DFT code, with a search for lower electronic states (91 atoms): 13,795 s on 16 vCPUs (Intel Xeon).", "rev-vdW-DF2 single points on 4 structures in the DFT code, with a search for lower electronic states (91 atoms): 193 s on 16 vCPUs (AMD EPYC).", "optB88-vdW single points on 4 structures in the DFT code, with a search for lower electronic states (91 atoms): 593 s on 16 vCPUs (Intel Xeon).", "HSE06-D3(BJ) single points on 4 structures in the DFT code, with a search for lower electronic states (91 atoms): 1,510 s on 16 vCPUs (Intel Xeon).", "ωB97M-V single points on 4 structures in the DFT code, with a search for lower electronic states (91 atoms): 4,554 s on 16 vCPUs (AMD EPYC).", "r²SCAN+rVV10 force constants by finite differences in the DFT code, 7 runs (80 to 91 atoms): 110 to 3,042 s each on 16 vCPUs (AMD EPYC, Intel Xeon).", "r²SCAN+rVV10 force constants by finite differences in the DFT code, 2 runs (8 to 11 atoms): 387 to 602 s each on 8 vCPUs (AMD EPYC, Intel Xeon)."]}